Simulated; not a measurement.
{"material": "amorphous SiO₂/largely crystalline HfO₂ with an oxide layer of 50% In and 50% Nb, at 10.9×10¹⁴ cations/cm²", "family": "thinner and thicker dipole layers between amorphous silica and largely crystalline hafnia", "design": {"dopant": "Nb", "codopant": "In", "share": 50, "cations": 12}, "added_cations_1e14_per_cm2": {"In": 5.44, "Nb": 5.44}, "method": "Learned potentials made this structure. NEP89 quenched the two films, and PET-MAD relaxed them, and then, with every mass set to 25 u, melted the middle of the stack at 5000 K, held it at 3200 K for 4.5 ps, cooled it to 1400 K in 9 ps and then to 100 K, and relaxed it. r²SCAN at 500 eV (PAW, Γ point, dipole correction) then relaxed it for up to 12 steps, towards 0.12 eV/Å. Atoms tagged 0 stayed where the potentials put them, and those tagged 2 moved as one body. The undoped stacks' and crystalline oxides' values were calculated beforehand in the DFT code, with the same PAW files. A threshold shift is the vacuum step of a blank, which is the same stack with a layer of HfO₂, less this stack's. The blank's layer has as many cations as this one. What HSE06 adds to the blank is taken from a blank with eight. No cell was tested for whether bonds still join the silica to the hafnia.", "check_against_measurements": "At this dose the method failed its check. With La, Al and Y, mean shifts from the blank were 0.37 V off, where predicting no shift gives 0.29, though the three came out in the measured order. From the stack with no layer, which wasn't the check's zero, they were 0.20 V off. The measured values were interpolated or scaled from other doses, and the other elements and quantities are unchecked at this one. No measured shift was compared for In. No measured shift was compared for Nb.", "limits": "There is no silicon channel, gate metal or fixed charge, and the layer was put at the interface by hand. The potentials have no explicit long-range electrostatics. PET-MAD's energies favour large dipoles more than r²SCAN's do, so it probably exaggerates differences between layers. The slab's free faces can set its gap. The melt's height is fixed by an assumed volume for each oxide, which the added thickness mostly repeats.", "note": "This is one small glass. Its step scatters from glass to glass by 0.6 to 1.2 V, depending on the layer, so only the mean of many is a prediction. A state's shares are as the DFT code divides it among the atoms, and another division would give other shares.", "zero_of_the_shifts": "The blank only adds HfO₂ to HfO₂, which should shift nothing, yet its vacuum step lies 0.41 ± 0.05 V from that of the stack with no layer, for an unknown cause. So the zero of these shifts is unsure by about that much, and those from the blank were mostly more negative than the measured ones. This layer's mean shift is negative from the blank and positive from the stack with no layer, so the calculation doesn't show which way it moves a threshold.", "threshold_shift_of_all_cells_V": {"mean": -0.185, "standard_error": 0.071, "cells": 127, "mean_from_the_stack_with_no_layer": 0.226}, "r2SCAN": {"vacuum_step_hafnia_less_silica_eV": -1.492, "slab_gap_eV": 3.0, "highest_filled_state_shares": {"O": 0.95, "Si": 0.0, "Hf": 0.05, "In": 0.0, "Nb": 0.0}, "lowest_empty_state_shares": {"O": 0.35, "Si": 0.0, "Hf": 0.06, "In": 0.13, "Nb": 0.45}, "threshold_shift_V": 0.034, "largest_force_left_eV_per_angstrom": 0.113, "dopants": {"In": {"effective_coordination_number": 4.97, "oxygen_bond_angstrom": 2.145, "share_of_its_oxygens_on_Si": 0.15, "share_of_its_oxygens_on_Hf": 0.81}, "Nb": {"effective_coordination_number": 4.9, "oxygen_bond_angstrom": 1.944, "share_of_its_oxygens_on_Si": 0.14, "share_of_its_oxygens_on_Hf": 0.82}}, "Si_O_Si_bridges": 44, "oxygens_on_one_Si": 8, "O_O_bonds": 0}, "structure_from_the_learned_potentials": {"cell_angstrom": [10.5, 10.5, 31.0], "elements": "O O O O O O O O O Si O O Si Si O Si Si Si O O O O O O O Si O O O O O Si O O O O O O O O O O Si Si Si O Si O O O Si O O O Si Si O O Si Si Si O Si O Si Si O O Si O Si Si O Hf O O O O O O O Hf Hf O O O Hf Hf O Hf O O O Hf Hf O Hf O O O Hf O O O O O O Hf O O O O Hf O O Hf O Hf Hf O O O O Hf O Hf O O O O O Hf O Hf Hf O Hf Hf O Hf O Hf O O O O O O O O O O O O O O O In Nb O O O Nb In Nb O In O O O O O Nb Nb In Nb In O O In", "tags": "100100010010101110101101110110001101111000110010000000101110111110110000222121121221112121122211111112121211212221111122122112111222221221222122111111111111111111111111111111111111", "positions_angstrom": [[2.297, 2.345, 10.392], [7.977, 2.748, 6.958], [0.426, 9.484, 7.54], [5.789, 6.377, 19.34], [2.584, 2.646, 5.83], [4.185, 0.449, 6.292], [9.515, 9.741, 5.354], [1.587, 5.408, 9.967], [2.039, 4.202, 7.857], [7.746, 1.691, 8.154], [1.871, 1.048, 12.661], [6.371, 1.012, 7.697], [2.737, 1.087, 9.494], [0.568, 9.525, 5.914], [3.718, 2.82, 12.681], [5.312, 5.18, 9.816], [1.647, 6.489, 11.161], [9.56, 9.828, 8.328], [6.625, 10.38, 10.318], [1.297, 8.131, 5.416], [8.564, 6.404, 10.089], [4.348, 0.92, 9.549], [8.597, 4.931, 5.717], [8.498, 8.424, 11.888], [7.626, 2.153, 9.726], [2.23, 2.457, 12.003], [0.085, 3.268, 6.329], [9.264, 7.558, 15.269], [5.559, 6.373, 10.893], [8.351, 9.051, 7.573], [9.152, 0.88, 8.158], [5.559, 10.349, 6.95], [5.699, 4.469, 13.197], [0.164, 7.067, 11.459], [2.138, 6.81, 7.592], [2.108, 10.251, 10.172], [9.686, 8.979, 9.728], [6.251, 2.043, 12.017], [0.709, 1.515, 17.579], [9.245, 4.48, 8.3], [2.243, 1.184, 7.983], [7.773, 6.522, 7.668], [9.348, 7.692, 10.713], [2.848, 9.076, 10.992], [9.147, 3.828, 6.792], [1.614, 5.299, 5.534], [5.208, 3.283, 12.159], [8.038, 7.598, 5.331], [1.598, 0.23, 5.581], [6.657, 4.666, 8.927], [1.607, 3.85, 6.338], [4.051, 5.562, 8.85], [10.165, 6.702, 6.697], [6.602, 9.758, 5.81], [7.24, 1.224, 11.011], [1.216, 6.734, 6.257], [2.483, 9.069, 12.579], [7.769, 9.26, 16.655], [5.197, 10.027, 9.671], [2.69, 1.112, 6.414], [8.866, 9.103, 15.455], [2.437, 7.673, 10.378], [8.888, 9.78, 12.688], [4.453, 9.158, 10.817], [1.52, 10.156, 13.332], [8.066, 5.465, 8.848], [3.892, 5.522, 14.645], [8.475, 0.64, 11.892], [8.619, 6.443, 6.295], [5.19, 9.317, 8.182], [2.451, 5.576, 8.605], [8.099, 9.102, 5.961], [5.482, 3.905, 23.852], [4.012, 7.406, 25.239], [2.717, 2.159, 25.614], [9.456, 6.515, 17.673], [5.159, 9.155, 25.665], [7.973, 7.54, 20.113], [6.81, 6.756, 16.843], [8.012, 3.907, 23.662], [1.431, 5.613, 22.035], [6.599, 5.655, 24.143], [1.348, 2.158, 24.139], [1.262, 2.262, 22.081], [8.472, 1.765, 17.996], [5.572, 2.888, 15.608], [1.349, 9.157, 24.137], [0.772, 7.182, 18.269], [10.41, 2.155, 25.666], [4.025, 9.22, 18.844], [8.128, 9.684, 14.119], [2.718, 9.16, 25.612], [2.716, 5.662, 25.613], [4.012, 0.405, 25.242], [0.433, 3.928, 21.356], [1.592, 8.068, 16.538], [7.609, 4.0, 21.252], [6.828, 0.519, 19.951], [3.963, 2.183, 21.682], [6.788, 2.205, 21.91], [6.941, 0.324, 17.947], [2.762, 7.407, 23.654], [1.801, 9.179, 21.864], [5.157, 5.655, 25.664], [7.942, 4.782, 19.256], [7.967, 5.658, 25.618], [1.869, 5.592, 17.602], [5.868, 4.702, 15.334], [0.232, 3.908, 23.852], [3.272, 5.664, 20.102], [0.233, 7.408, 23.852], [10.411, 9.157, 25.665], [9.263, 7.407, 25.244], [9.307, 5.136, 21.648], [0.397, 7.269, 20.327], [1.472, 3.501, 17.429], [0.21, 9.179, 18.241], [2.467, 7.221, 21.244], [4.011, 3.905, 25.242], [8.012, 0.407, 23.66], [6.696, 9.106, 22.059], [7.968, 2.159, 25.619], [8.014, 7.406, 23.66], [2.628, 0.794, 21.567], [9.591, 9.205, 21.858], [6.6, 2.157, 24.144], [4.279, 8.079, 20.867], [9.227, 2.701, 20.797], [6.628, 5.706, 21.993], [2.762, 0.408, 23.656], [5.484, 0.407, 23.852], [9.265, 0.406, 25.243], [0.234, 0.407, 23.848], [1.347, 5.659, 24.139], [6.111, 7.455, 21.134], [5.159, 2.156, 25.669], [6.6, 9.157, 24.142], [5.33, 1.805, 20.334], [5.486, 7.406, 23.851], [9.262, 3.906, 25.246], [7.968, 9.16, 25.617], [0.37, 9.45, 20.307], [2.76, 3.907, 23.658], [10.409, 5.657, 25.667], [1.945, 10.224, 14.901], [3.319, 3.276, 18.509], [4.003, 0.18, 20.167], [10.192, 4.14, 16.729], [2.59, 6.057, 12.424], [1.204, 3.552, 12.515], [5.41, 1.561, 18.207], [4.237, 8.031, 17.016], [2.985, 0.004, 17.455], [9.301, 0.174, 19.829], [2.353, 8.17, 19.305], [5.99, 9.049, 18.475], [10.043, 10.136, 15.844], [4.698, 6.458, 12.752], [4.403, 4.748, 18.979], [5.519, 7.636, 14.492], [4.927, 3.858, 10.683], [5.553, 10.34, 16.178], [9.539, 5.628, 15.742], [3.095, 6.546, 16.214], [7.601, 6.431, 18.594], [7.915, 4.904, 15.166], [2.166, 4.421, 14.037], [2.541, 3.034, 15.789], [0.641, 3.503, 19.392], [4.732, 5.162, 17.131], [0.612, 5.606, 14.761], [10.478, 9.8, 13.029], [9.952, 1.787, 19.075], [5.878, 8.446, 16.149], [4.164, 1.689, 16.522], [1.244, 9.995, 16.695], [9.312, 7.171, 21.888], [5.727, 3.796, 20.013], [1.252, 0.707, 20.061], [8.044, 0.186, 21.575]]}, "structure_after_r2SCAN": {"cell_angstrom": [10.5, 10.5, 31.0], "elements": "O O O O O O O O O Si O O Si Si O Si Si Si O O O O O O O Si O O O O O Si O O O O O O O O O O Si Si Si O Si O O O Si O O O Si Si O O Si Si Si O Si O Si Si O O Si O Si Si O Hf O O O O O O O Hf Hf O O O Hf Hf O Hf O O O Hf Hf O Hf O O O Hf O O O O O O Hf O O O O Hf O O Hf O Hf Hf O O O O Hf O Hf O O O O O Hf O Hf Hf O Hf Hf O Hf O Hf O O O O O O O O O O O O O O O In Nb O O O Nb In Nb O In O O O O O Nb Nb In Nb In O O In", "tags": "100100010010101110101101110110001101111000110010000000101110111110110000222121121221112121122211111112121211212221111122122112111222221221222122111111111111111111111111111111111111", "positions_angstrom": [[2.224, 2.361, 10.352], [7.977, 2.748, 6.958], [0.426, 9.484, 7.54], [5.295, 6.368, 19.171], [2.584, 2.646, 5.83], [4.185, 0.449, 6.292], [9.515, 9.741, 5.354], [1.547, 5.43, 9.94], [2.039, 4.202, 7.857], [7.746, 1.691, 8.154], [1.631, 1.103, 12.635], [6.371, 1.012, 7.697], [2.705, 1.099, 9.492], [0.568, 9.525, 5.914], [3.594, 2.773, 12.631], [5.307, 5.165, 9.802], [1.568, 6.512, 11.127], [9.56, 9.828, 8.328], [6.56, 10.379, 10.329], [1.297, 8.131, 5.416], [8.552, 6.395, 10.083], [4.31, 0.915, 9.567], [8.597, 4.931, 5.717], [8.37, 8.419, 11.807], [7.584, 2.156, 9.719], [2.095, 2.467, 11.951], [0.085, 3.268, 6.329], [8.989, 7.526, 15.156], [5.558, 6.353, 10.872], [8.351, 9.051, 7.573], [9.152, 0.88, 8.158], [5.559, 10.349, 6.95], [5.524, 4.476, 13.163], [0.093, 7.075, 11.467], [2.138, 6.81, 7.592], [2.044, 10.28, 10.166], [9.686, 8.982, 9.725], [6.151, 2.044, 12.0], [0.3, 1.481, 17.473], [9.245, 4.48, 8.3], [2.243, 1.184, 7.983], [7.773, 6.522, 7.668], [9.298, 7.702, 10.692], [2.763, 9.104, 10.988], [9.147, 3.828, 6.792], [1.614, 5.299, 5.534], [5.087, 3.27, 12.131], [8.038, 7.598, 5.331], [1.598, 0.23, 5.581], [6.657, 4.666, 8.927], [1.607, 3.85, 6.338], [4.051, 5.562, 8.85], [10.165, 6.702, 6.697], [6.602, 9.758, 5.81], [7.157, 1.242, 10.996], [1.216, 6.734, 6.257], [2.364, 9.14, 12.564], [7.39, 9.164, 16.527], [5.143, 10.012, 9.676], [2.69, 1.112, 6.414], [8.528, 9.06, 15.35], [2.342, 7.712, 10.36], [8.729, 9.771, 12.623], [4.372, 9.149, 10.813], [1.327, 10.183, 13.283], [8.066, 5.465, 8.848], [3.697, 5.508, 14.61], [8.396, 0.671, 11.871], [8.619, 6.443, 6.295], [5.19, 9.317, 8.182], [2.451, 5.576, 8.605], [8.099, 9.102, 5.961], [4.897, 3.868, 23.674], [3.428, 7.369, 25.061], [2.132, 2.122, 25.436], [9.042, 6.4, 17.524], [4.574, 9.118, 25.486], [7.481, 7.478, 19.955], [6.344, 6.614, 16.644], [7.427, 3.87, 23.484], [0.841, 5.597, 21.859], [6.014, 5.618, 23.964], [0.763, 2.121, 23.961], [0.715, 2.229, 21.908], [8.028, 1.777, 17.783], [5.288, 2.903, 15.495], [0.764, 9.12, 23.959], [0.357, 7.121, 18.147], [9.825, 2.118, 25.488], [3.589, 9.118, 18.694], [7.864, 9.651, 13.989], [2.133, 9.123, 25.433], [2.131, 5.624, 25.435], [3.427, 0.368, 25.064], [-0.112, 3.899, 21.208], [1.151, 8.04, 16.445], [7.044, 3.936, 21.105], [6.18, 0.495, 19.816], [3.423, 2.083, 21.547], [6.217, 2.163, 21.739], [6.548, 0.284, 17.854], [2.177, 7.37, 23.476], [1.221, 9.17, 21.673], [4.572, 5.618, 25.486], [7.424, 4.729, 19.059], [7.382, 5.621, 25.44], [1.578, 5.518, 17.644], [5.589, 4.725, 15.317], [-0.353, 3.871, 23.674], [2.865, 5.643, 20.142], [-0.352, 7.371, 23.673], [9.826, 9.12, 25.486], [8.678, 7.37, 25.066], [8.741, 5.089, 21.463], [-0.103, 7.269, 20.168], [1.155, 3.406, 17.379], [-0.213, 9.118, 18.129], [1.964, 7.205, 21.109], [3.426, 3.868, 25.064], [7.428, 0.37, 23.482], [6.149, 9.067, 21.884], [7.384, 2.122, 25.441], [7.429, 7.369, 23.482], [2.05, 0.744, 21.389], [8.975, 9.179, 21.713], [6.015, 2.12, 23.966], [3.784, 8.098, 20.758], [8.688, 2.634, 20.624], [6.07, 5.648, 21.827], [2.177, 0.37, 23.478], [4.899, 0.37, 23.674], [8.68, 0.369, 25.065], [-0.351, 0.37, 23.67], [0.763, 5.622, 23.96], [5.597, 7.404, 20.974], [4.574, 2.119, 25.491], [6.015, 9.12, 23.964], [4.677, 1.805, 20.075], [4.901, 7.369, 23.673], [8.677, 3.869, 25.068], [7.383, 9.122, 25.439], [-0.28, 9.415, 20.168], [2.175, 3.87, 23.48], [9.825, 5.62, 25.489], [1.664, 10.257, 14.866], [2.911, 3.148, 18.62], [3.358, 0.156, 19.918], [9.952, 4.095, 16.555], [2.502, 6.078, 12.384], [1.085, 3.604, 12.41], [4.988, 1.501, 17.968], [3.821, 7.978, 16.774], [2.6, -0.08, 17.344], [8.633, 0.076, 19.527], [1.966, 8.009, 19.124], [5.562, 8.979, 18.277], [9.677, 10.121, 15.741], [4.592, 6.45, 12.666], [3.9, 4.755, 18.89], [5.274, 7.683, 14.298], [4.857, 3.848, 10.65], [5.194, 10.318, 15.951], [9.304, 5.606, 15.627], [2.582, 6.491, 16.046], [7.12, 6.371, 18.415], [7.711, 4.896, 15.058], [2.005, 4.403, 13.98], [2.255, 2.955, 15.737], [0.138, 3.474, 19.256], [4.279, 5.06, 17.068], [0.61, 5.694, 14.85], [10.311, 9.75, 12.978], [9.458, 1.751, 18.931], [5.48, 8.433, 15.982], [3.864, 1.588, 16.224], [0.858, 9.982, 16.627], [8.769, 7.117, 21.724], [5.247, 3.774, 19.87], [0.556, 0.692, 19.939], [7.443, 0.181, 21.393]]}, "run_times": ["melt and quench of 2 cells with the learned potential PET-MAD, 64 runs (180 atoms): 2,372 to 5,645 s each on 4 vCPUs (AMD EPYC, Intel Xeon).", "r²SCAN relaxation, 128 runs (180 atoms): 135 to 1,018 s each on 16 vCPUs (AMD EPYC, Intel Xeon).", "HSE06 single point, 4 runs (180 atoms): 771 to 895 s each on 16 vCPUs (AMD EPYC)."]}